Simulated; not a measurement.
{"formula": "Sc2Pt3In5", "space_group": "Cmc2_1", "property": "relaxed structure and formation energy", "method": {"name": "r²SCAN", "program": "our DFT code", "known_error": "On alloys and other crystals with few anions or none in our tests, it missed measured formation enthalpies by 0.05 eV per atom and volumes by 1.5% on average. Its competing phases and elements may have used any of our builds. Put on one zero, their energies agreed within 0.13 meV per atom in nine of ten, but about one magnetic run in fifty ended in another state."}, "notes": ["The values with spin–orbit coupling rest on a further run, with no atom moved. All the others leave it out. In our tests on six compounds, our DFT code and VASP differed by 0.01 eV per atom on average in the coupling's effect on the formation energy.", "The hull is built from a list of measured and predicted phases of these elements, in the same method. Most of those were relaxed by a learned potential and then loosely by DFT, which in a few left the potential's cell as it was.", "In our tests the cohesive energies of 22 transition metals missed by 0.4 eV per atom on average, and a compound carries its elements' errors in proportion.", "The states at the Fermi level are averaged over about 0.1 eV.", "A label such as Sc1 counts that element's sites, in the structure's order.", "The formation energy is relative to hcp Sc (ferromagnetic in r²SCAN, unlike the real metal; the moments lower that metal by about 40 meV per Sc atom), fcc Pt and tetragonal In.", "Our list of phases has no other structure of this formula, so none was compared."], "caution": "Some of these results are doubtful; see the notes after them.", "structure": {"cell": {"a": 4.34, "b": 26.329, "c": 7.179}, "sites": [["Sc", "4a", 0, 0.0256, 0], ["Sc", "4a", 0, 0.322, 0.139], ["Pt", "4a", 0, 0.1127, 0.7736], ["Pt", "4a", 0, 0.2726, 0.6373], ["Pt", "4a", 0, 0.4586, 0.7728], ["In", "4a", 0, 0.0951, 0.3886], ["In", "4a", 0, 0.2048, 0.3493], ["In", "4a", 0, 0.2073, 0.9257], ["In", "4a", 0, 0.3774, 0.5389], ["In", "4a", 0, 0.4456, 0.1622]], "relaxed_in": "r²SCAN", "before_relaxation": {"source": "a guess, made by putting other elements into a known structure and scaling its cell", "space_group": "Cmc2_1", "cell": {"a": 4.352, "b": 26.193, "c": 7.183}, "sites": [["Sc", "4a", 0, 0.0222, 0], ["Sc", "4a", 0, 0.3241, 0.0845], ["Pt", "4a", 0, 0.11, 0.7618], ["Pt", "4a", 0, 0.2716, 0.5859], ["Pt", "4a", 0, 0.4563, 0.7806], ["In", "4a", 0, 0.0984, 0.3761], ["In", "4a", 0, 0.2069, 0.2916], ["In", "4a", 0, 0.207, 0.8787], ["In", "4a", 0, 0.3763, 0.5274], ["In", "4a", 0, 0.4467, 0.1666]]}}, "values": {"formation_energy_eV_per_atom": -0.738, "energy_above_hull_meV_per_atom": 72, "cohesive_energy_eV_per_atom": 4.45, "band_gap_eV": 0.0, "states_at_fermi_level_per_eV_per_atom": 0.52, "unenhanced_sommerfeld_coefficient_mJ_per_K2_per_mol_of_atoms": 1.23, "density_g_per_cm3": 10.12, "volume_Å3_per_atom": 20.51, "magnetic_order": "none", "formation_energy_with_spin_orbit_eV_per_atom": -0.727, "band_gap_with_spin_orbit_eV": 0.0, "states_at_fermi_level_with_spin_orbit_per_eV_per_atom": 0.51, "dimensions_of_bonding": 3, "is_polar": true, "nearest_neighbours_Å": {"Pt–In": 2.64, "Sc–Pt": 2.81}, "neighbours": {"Sc1": "5 Pt (1 at 2.81, 2 at 2.95 and 2 at 3.24 Å) and 8 In at 3.24 to 3.36 Å", "Sc2": "4 Pt (2 at 2.93 and 2 at 3.30 Å) and 10 In at 3.09 to 3.56 Å", "Pt1": "6 In at 2.72 to 2.90 Å and 3 Sc (1 at 2.81 and 2 at 2.93 Å)", "Pt2": "7 In at 2.69 to 2.85 Å and 2 Sc at 3.30 Å", "Pt3": "5 In (1 at 2.64, 3 at 2.72 and 1 at 2.82 Å) and 4 Sc (2 at 2.95 and 2 at 3.24 Å)", "In1": "3 Pt (2 at 2.72 and 1 at 2.80 Å), 5 In (1 at 2.90, 2 at 3.12 and 2 at 3.40 Å) and 4 Sc (1 at 3.28, 1 at 3.34 and 2 at 3.56 Å)", "In2": "3 Pt (2 at 2.72 and 1 at 2.73 Å), 4 In (1 at 2.90, 1 at 3.04 and 2 at 3.22 Å) and 3 Sc (2 at 3.09 and 1 at 3.44 Å)", "In3": "4 Pt (1 at 2.69, 2 at 2.70 and 1 at 2.72 Å), 5 In (1 at 3.04 and 4 at 3.22 Å) and 3 Sc (2 at 3.09 and 1 at 3.39 Å)", "In4": "4 Pt (1 at 2.72, 1 at 2.85 and 2 at 2.90 Å), 5 In (2 at 3.22, 1 at 3.25 and 2 at 3.40 Å) and 3 Sc (1 at 3.22 and 2 at 3.36 Å)", "In5": "4 Pt (1 at 2.64, 2 at 2.78 and 1 at 2.82 Å), 3 In (2 at 3.12 and 1 at 3.25 Å) and 5 Sc (2 at 3.24, 1 at 3.26 and 2 at 3.34 Å) [distorted cuboctahedron]"}, "shortest_distances_of_other_pairs_Å": {"Sc–Sc": 3.83}, "lowest_mixture_of_other_formulas": [{"formula": "PtIn2", "space_group": "Fm-3m", "share_of_atoms": 0.45, "formation_energy_eV_per_atom": -0.608, "structure_is_from": "the Materials Project"}, {"formula": "Sc3Pt2In3", "space_group": "P-62m", "share_of_atoms": 0.4, "formation_energy_eV_per_atom": -0.958, "structure_is_from": "OQMD"}, {"formula": "ScPtIn", "space_group": "P-62m", "share_of_atoms": 0.15, "formation_energy_eV_per_atom": -1.027, "structure_is_from": "the Materials Project"}], "energy_above_that_mixture_meV_per_atom": 72}, "notes_on_the_results": {"notes": ["DFT reaches this structure both by itself and after a learned potential has taken the relaxation's first steps. No distortion of lower symmetry was looked for, except any that an order of spins or orbitals brings, so the crystal may be unstable against one.", "The crystal's relaxation moved far from the starting structure.", "No lower state came from starting with parallel or opposed spins."]}, "run_times": {"relaxation_and_ground_state": ["The learned potential PET-MAD, first guess at the structure, which DFT may not use (20 atoms): 12 s on 4 vCPUs (Intel Xeon).", "Our DFT code, r²SCAN single point, 5 runs (20 atoms): from 35 s (80 k-points, light settings) to 79 s (36 k-points, spin-polarised) on 4 vCPUs (Intel Xeon), summing to 4.9 min.", "Our DFT code, r²SCAN single point, 9 runs: from 23 s (20 atoms, 80 k-points, spin-polarised, light settings) to 2.3 min (40 atoms, 50 k-points, spin-polarised, light settings) on 16 vCPUs (Intel Xeon), summing to 7.7 min.", "Our DFT code, r²SCAN relaxation, 2 runs (20 atoms, 6 steps): 37 s (40 k-points) and 1.7 min (135 k-points) on 16 vCPUs (Intel Xeon).", "Our DFT code, r²SCAN single point with band energies (20 atoms, 120 k-points, bands at 123 k-points): 63 s on 16 vCPUs (Intel Xeon).", "Our DFT code, r²SCAN single point with density of states (20 atoms, 80 k-points, 640-point k-mesh for the density of states): 66 s on 16 vCPUs (Intel Xeon).", "Our DFT code, r²SCAN+SOC single point with density of states (20 atoms, 80 k-points, 640-point k-mesh for the density of states): 3.2 min on 16 vCPUs (Intel Xeon).", "Together these used 4.4 vCPU-hours."]}}